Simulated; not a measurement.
{"series": "Ions by the loss of X from Sb(OtBu)X2, in the gas", "what_changes": "the ligand X", "about": "These values are gathered from the members' own records, and the series may have further members that aren't given here. A pair of members is compared in the methods that have both. The methods disagree on it if two put it in opposite orders, each by more than any stated margin, and it's otherwise too close to tell if one is within that margin. Signs are counted likewise. A percentage is null where the mean size is within the margin. Agreement between methods doesn't show that they're right.", "quantities": [{"quantity": "the threshold at 0 K of dissociative attachment, with the electron on what is lost, in eV", "methods_and_checks": ["A threshold is the least energy that an electron has to bring for the parts at rest, with no barrier or resonance calculated, and a negative one means that the step gives out energy. Single points in PySCF, in a triple-zeta basis with diffuse functions (quadruple zeta for CCSD(T)), on ωB97X-D3(BJ) structures, with a shared spin–orbit shift and, unless the value is vertical, zero-point energy. A member may never have been made. Each ion has the lowest form that any start reached. Other isomers weren't searched for, and may lie lower. Thresholds of attachment aren't checked against measurements."], "members": [{"member": "e⁻ + SbH2(OtBu) → SbH(OtBu) + H⁻ (X = H)", "ωB97M-V": 1.92, "PBE0-D3(BJ)": 2.02, "r²SCAN-D4": 1.92, "B2GP-PLYP-D3(BJ)": 2.1, "CCSD(T)": 1.99}, {"member": "e⁻ + SbCl2(OtBu) → SbCl(OtBu) + Cl⁻ (X = Cl)", "ωB97M-V": -0.09, "PBE0-D3(BJ)": -0.03, "r²SCAN-D4": -0.05, "B2GP-PLYP-D3(BJ)": -0.04, "CCSD(T)": -0.01}], "agreement": {"margin": 0.05, "all methods": {"on_each_member's_sign": {"agree": 1, "disagree": 0, "too_close_to_tell": 1}, "on_each_pair's_order": {"agree": 1, "disagree": 0}}, "PBE0-D3(BJ) against ωB97M-V": {"on_each_member's_sign": {"agree": 1, "disagree": 0, "too_close_to_tell": 1}, "on_each_pair's_order": {"agree": 1, "disagree": 0}, "mean_difference": 0.08, "mean_absolute_difference_as_percent_of_the_mean_size": 8.0, "mean_absolute_difference_in_changes_between_members_as_percent_of_their_mean_size": 2.0}, "r²SCAN-D4 against ωB97M-V": {"on_each_member's_sign": {"agree": 1, "disagree": 0, "too_close_to_tell": 1}, "on_each_pair's_order": {"agree": 1, "disagree": 0}, "mean_difference": 0.02, "mean_absolute_difference_as_percent_of_the_mean_size": 2.0, "mean_absolute_difference_in_changes_between_members_as_percent_of_their_mean_size": 2.0}, "B2GP-PLYP-D3(BJ) against ωB97M-V": {"on_each_member's_sign": {"agree": 1, "disagree": 0, "too_close_to_tell": 1}, "on_each_pair's_order": {"agree": 1, "disagree": 0}, "mean_difference": 0.115, "mean_absolute_difference_as_percent_of_the_mean_size": 11.4, "mean_absolute_difference_in_changes_between_members_as_percent_of_their_mean_size": 6.5}, "CCSD(T) against ωB97M-V": {"on_each_member's_sign": {"agree": 1, "disagree": 0, "too_close_to_tell": 1}, "on_each_pair's_order": {"agree": 1, "disagree": 0}, "mean_difference": 0.075, "mean_absolute_difference_as_percent_of_the_mean_size": 7.5, "mean_absolute_difference_in_changes_between_members_as_percent_of_their_mean_size": 0.5}}}, {"quantity": "the threshold at 0 K of dissociative ionisation, in eV", "methods_and_checks": ["A threshold is the least energy that an electron has to bring for the parts at rest, with no barrier or resonance calculated, and a negative one means that the step gives out energy. Single points in PySCF, in a triple-zeta basis with diffuse functions (quadruple zeta for CCSD(T)), on ωB97X-D3(BJ) structures, with a shared spin–orbit shift and, unless the value is vertical, zero-point energy. A member may never have been made. Each ion has the lowest form that any start reached. Other isomers weren't searched for, and may lie lower. The check that follows covers only the members that are marked as within it. On 16 measured thresholds of dissociative ionisation (of halomethanes, three hydrides and three carbonyls), ωB97M-V is off by a mean of 0.25 eV (2.1%), which passes the limit of 3% that was set beforehand, as do its trends."], "members": [{"member": "e⁻ + SbH2(OtBu) → SbH(OtBu)⁺ + H + 2 e⁻ (X = H)", "ωB97M-V": 10.11, "PBE0-D3(BJ)": 10.04, "r²SCAN-D4": 10.06, "B2GP-PLYP-D3(BJ)": 9.94, "CCSD(T)": 10.07}, {"member": "e⁻ + SbCl2(OtBu) → SbCl(OtBu)⁺ + Cl + 2 e⁻ (X = Cl)", "ωB97M-V": 10.88, "PBE0-D3(BJ)": 10.86, "r²SCAN-D4": 10.85, "B2GP-PLYP-D3(BJ)": 10.74, "CCSD(T)": 10.83}], "agreement": {"margin": 0.05, "all methods": {"on_each_member's_sign": {"agree": 2, "disagree": 0}, "on_each_pair's_order": {"agree": 1, "disagree": 0}}, "PBE0-D3(BJ) against ωB97M-V": {"on_each_member's_sign": {"agree": 2, "disagree": 0}, "on_each_pair's_order": {"agree": 1, "disagree": 0}, "mean_difference": -0.045, "mean_absolute_difference_as_percent_of_the_mean_size": 0.4, "mean_absolute_difference_in_changes_between_members_as_percent_of_their_mean_size": 6.5}, "r²SCAN-D4 against ωB97M-V": {"on_each_member's_sign": {"agree": 2, "disagree": 0}, "on_each_pair's_order": {"agree": 1, "disagree": 0}, "mean_difference": -0.04, "mean_absolute_difference_as_percent_of_the_mean_size": 0.4, "mean_absolute_difference_in_changes_between_members_as_percent_of_their_mean_size": 2.6}, "B2GP-PLYP-D3(BJ) against ωB97M-V": {"on_each_member's_sign": {"agree": 2, "disagree": 0}, "on_each_pair's_order": {"agree": 1, "disagree": 0}, "mean_difference": -0.155, "mean_absolute_difference_as_percent_of_the_mean_size": 1.5, "mean_absolute_difference_in_changes_between_members_as_percent_of_their_mean_size": 3.9}, "CCSD(T) against ωB97M-V": {"on_each_member's_sign": {"agree": 2, "disagree": 0}, "on_each_pair's_order": {"agree": 1, "disagree": 0}, "mean_difference": -0.045, "mean_absolute_difference_as_percent_of_the_mean_size": 0.4, "mean_absolute_difference_in_changes_between_members_as_percent_of_their_mean_size": 1.3}}}, {"quantity": "the threshold at 0 K of dissociative attachment, with the electron on what remains, in eV", "methods_and_checks": ["A threshold is the least energy that an electron has to bring for the parts at rest, with no barrier or resonance calculated, and a negative one means that the step gives out energy. Single points in PySCF, in a triple-zeta basis with diffuse functions (quadruple zeta for CCSD(T)), on ωB97X-D3(BJ) structures, with a shared spin–orbit shift and, unless the value is vertical, zero-point energy. A member may never have been made. Each ion has the lowest form that any start reached. Other isomers weren't searched for, and may lie lower. Thresholds of attachment aren't checked against measurements."], "members": [{"member": "e⁻ + SbH2(OtBu) → SbH(OtBu)⁻ + H (X = H)", "ωB97M-V": 1.43, "PBE0-D3(BJ)": 1.4, "r²SCAN-D4": 1.44, "B2GP-PLYP-D3(BJ)": 1.44, "CCSD(T)": 1.43}, {"member": "e⁻ + SbCl2(OtBu) → SbCl(OtBu)⁻ + Cl (X = Cl)", "ωB97M-V": 1.94, "PBE0-D3(BJ)": 2.03, "r²SCAN-D4": 2.09, "B2GP-PLYP-D3(BJ)": 2.0, "CCSD(T)": 1.94}], "agreement": {"margin": 0.05, "all methods": {"on_each_member's_sign": {"agree": 2, "disagree": 0}, "on_each_pair's_order": {"agree": 1, "disagree": 0}}, "PBE0-D3(BJ) against ωB97M-V": {"on_each_member's_sign": {"agree": 2, "disagree": 0}, "on_each_pair's_order": {"agree": 1, "disagree": 0}, "mean_difference": 0.03, "mean_absolute_difference_as_percent_of_the_mean_size": 3.6, "mean_absolute_difference_in_changes_between_members_as_percent_of_their_mean_size": 23.5}, "r²SCAN-D4 against ωB97M-V": {"on_each_member's_sign": {"agree": 2, "disagree": 0}, "on_each_pair's_order": {"agree": 1, "disagree": 0}, "mean_difference": 0.08, "mean_absolute_difference_as_percent_of_the_mean_size": 4.7, "mean_absolute_difference_in_changes_between_members_as_percent_of_their_mean_size": 27.5}, "B2GP-PLYP-D3(BJ) against ωB97M-V": {"on_each_member's_sign": {"agree": 2, "disagree": 0}, "on_each_pair's_order": {"agree": 1, "disagree": 0}, "mean_difference": 0.035, "mean_absolute_difference_as_percent_of_the_mean_size": 2.1, "mean_absolute_difference_in_changes_between_members_as_percent_of_their_mean_size": 9.8}, "CCSD(T) against ωB97M-V": {"on_each_member's_sign": {"agree": 2, "disagree": 0}, "on_each_pair's_order": {"agree": 1, "disagree": 0}, "mean_difference": 0.0, "mean_absolute_difference_as_percent_of_the_mean_size": 0.0, "mean_absolute_difference_in_changes_between_members_as_percent_of_their_mean_size": 0.0}}}]}